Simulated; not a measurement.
{"formula": "Sc8AsSe3S4", "space_group": "R-3m", "property": "optical response and colour of a metal", "method": {"name": "r²SCAN", "program": "dft", "known_error": "In our tests on 21 metals, its reflectance near 633 nm missed the measured one by 4 percentage points in the median, but by 19 to 28 in copper, TiN and AuAl₂, and in an earlier test by 38 in VN."}, "notes": ["The spectrum is that of independent particles, without local fields or spin–orbit coupling. The free electrons' damping isn't calculated, but taken as 0.1 eV. The transitions between bands are smeared by 0.1 eV, and their lifetimes, which would smooth peaks and dips, are left out.", "A reflectance is a flat surface's at normal incidence, and the colour is that of its mirror reflection in daylight. They and ε are means over polarisations. The film is free-standing and has that mean ε, and the sunlight is AM1.5G. The sphere is far smaller than the wavelength, and a value for a range is a mean over photon energy. The dip is the lowest clear local minimum from 390 to 750 nm, and its place is only rough.", "The lowest plasmon is taken as the first energy at which ε₁ rises through zero with an ε₂ under 2, or under 5 if that zero is sharp. The strongest peak of energy loss can lie far higher. Over 8 eV ε₁ often grazes zero, so the plasmon can be many eV wide, and another zero could have counted. Its energy hasn't been tested against measurement."], "structure": {"cell": {"a": 7.538, "c": 18.553}, "sites": [["Sc", "6c", 0, 0, 0.2403], ["Sc", "18h", 0.1614, 0.8386, 0.0898], ["As", "3a", 0, 0, 0], ["Se", "9e", 0.5, 0, 0], ["S", "3b", 0, 0, 0.5], ["S", "9d", 0.5, 0, 0.5]], "relaxed_in": "r²SCAN", "starting_structure": "a calculated one from the Alexandria database"}, "values": {"unscreened_plasma_energy_of_free_electrons_eV": 3.74, "least_unscreened_plasma_energy_over_polarisations_eV": 3.15, "polarisation_of_plasmon_and_onset": "across c", "lowest_plasmon_eV": 19.0, "interband_onset_eV": null, "reflectance_percent": {"450 nm": 18, "550 nm": 30, "633 nm": 51, "650 nm": 54}, "permittivity_at_633_nm": {"ε1": -3.4, "ε2": 4.7}, "dip_in_reflectance": {"wavelength_nm": 480, "reflectance_percent": 17}, "interband_ε2": {"0.5 eV": 38, "0.75 eV": 16, "1 eV": 19, "1.25 eV": 15, "1.5 eV": 9.2, "2 eV": 4.3, "3 eV": 3.7, "5 eV": 7.5}, "plasmonic_quality_−ε1/ε2_at_633_nm": 0.71, "colour_CIELAB": {"L*": 64, "a*": 16, "b*": 25, "C*": 30}, "sunlight_absorbed_by_an_opaque_piece_percent": 46, "daylight_through_a_10_nm_film_percent": 68, "width_of_hyperbolic_range_eV": 0.0, "absorption_of_a_small_sphere_in_water_um2_per_um3": {"400 to 700 nm": 30, "700 to 1350 nm": 10}, "mean_interband_ε2_from_800_to_2500_nm": 18}, "ground_state": {"method": "r²SCAN", "program": "dft", "energy_above_hull_meV_per_atom": 32, "magnetic_order": "none"}, "notes_on_the_results": {"notes": ["The free electrons' plasma energy is 3.74 eV (4.0 across c and 3.2 along c). The plasmon is given for light polarised across c, where the crystal conducts best. That polarisation's ε₁ first rises through zero at 2.30 eV, but with an ε₂ of 3.0 that is too damped to count as a plasmon. With such a loss a zero counts only if its width is under a fifth of its energy, and this one's width is 0.87 eV. The lowest zero that is sharp, or has little loss, is the plasmon at 19.00 eV.", "Up to 8 eV, the mean ε₂ of the transitions between bands has local peaks of 24 at 1.1 eV and 8.0 at 5.3 eV. For light polarised across c, the ε₂ of the transitions between bands is already over 1 at 0.3 eV, the lowest energy that is looked at, so no onset is given. A clear window, in which it stays under 1 just above the plasmon, is looked for only where the plasmon lies under 5 eV.", "At 633 nm, depending on the polarisation, it reflects 49% across c and 55% along c, a contrast of 6 points.", "Between 0.5 and 5 eV, a small sphere of it in water absorbs with its most prominent peak at 2.01 eV, where its cross-section for each volume is 47 μm² per μm³ and ε is −2.2 + 3.6i for the polarisation that absorbs most. The sphere's plasmon needs ε₁ near −3.5 and a small ε₂.", "From 7.46 eV to 7.95 eV, ε₁ is negative for one polarisation and positive for another, and that is the widest of several such stretches. But to count as hyperbolic it has to be larger in size than ε₂ in both, and no such range is 0.05 eV wide. Within that stretch it comes nearest at 7.72 eV, where ε is 0.36 + 6.6i across c and −0.21 + 5.6i along c."]}, "run_times": {"this_property": ["r²SCAN single point with independent-particle optics (16 atoms, 6×6×6 k-mesh, 218 bands, k·p interpolation between the k-points): 2.7 min on 4 vCPUs (AMD EPYC)."]}}